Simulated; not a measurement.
{"formula": "InBr3", "space_group": "R-3", "property": "point defect", "of": {"defect": "Mg on In's site"}, "method": {"name": "r²SCAN+rVV10 supercell at one k-point, searched from several starting structures in PBEsol, corrected for its size, and set against HSE06's band edges", "program": "VASP 6.6.1, with our DFT code for the band edges and the permittivity, and pydefect 0.10.1 for the correction", "known_error": "Twenty-four acceptors' levels were 0.26 eV from measured ones on average, and mostly too deep, and localised holes were up to 0.8 eV too deep; formation energies were 0.5 eV off for Schottky and Frenkel pairs, nearly all in halides, and a like calculation of neutral oxygen vacancies was 0.8 eV off."}, "notes": ["Charges from +1 to −1 were calculated, in a supercell of 48 atoms whose images lie 12.0 Å apart. There, at one mean-value k-point, away from Γ, VASP relaxed eight defect structures with PBEsol, and then, with r²SCAN+rVV10, the best at each charge that the defect held. A relaxation stops, often at its first step in the second functional, once it is predicted to gain under 4 meV more in the first or 8 meV in the second, and that gain is counted. One that runs out of steps may have up to 50 meV left. The size correction (after Kumagai and Oba) uses a static permittivity of 4.3 to 8.5 by axis.", "The remaining notes are on the crystal's structure and ground state.", "The gap of a halide in r²SCAN+rVV10 is typically 25 to 35% too narrow, by our tests."], "caution": "Some of these results are doubtful; see the notes after them.", "values": {"host_band_gap_eV": 3.81, "stable_charges": [0, -1], "further_charges_may_be_stable": true, "transition_levels": [{"charges": "0/-1", "above_valence_band_eV": 1.43, "below_conduction_band_eV": 2.38, "kind": "hole localised at the defect"}], "formation_energy_with_fermi_level_at_valence_band_top_eV": {"0": 1.56, "-1": 2.98}, "formation_energy_with_fermi_level_in_mid_gap_eV": 1.08, "growth_for_these_energies": {"favours_the_defect": "most", "chemical_potentials_from_elements_at_0_K_eV": {"Mg": -2.97, "In": -0.79}, "in_equilibrium_with": ["Br₂ gas at 1000 K and 1 bar", "solid MgBr₂ from the Materials Project"]}, "unpaired_electrons": {"0": 1, "-1": 0}, "capture_of_a_carrier": {"charge_before": 0, "captures": "electron", "zero_phonon_line_eV": 2.38, "relaxation_energy_eV": 1.26, "mean_phonon_energy_meV": 19, "huang_rhys_factor": 66.2, "classical_barrier_to_nonradiative_capture_eV": 0.25, "emission_peak_if_radiative_eV": 1.12, "emission_width_at_300_K_eV": 0.61}}, "structure": {"cell": {"a": 6.721, "c": 18.9}, "sites": [["In", "6c", 0, 0, 0.1662], ["Br", "18f", 0.0011, 0.3467, 0.418]], "relaxed_in": "r²SCAN+rVV10", "starting_structure": "a calculated one from the Open Quantum Materials Database"}, "ground_state": {"method": "r²SCAN+rVV10", "program": "our DFT code", "energy_above_hull_meV_per_atom": 0, "magnetic_order": "none"}, "notes_on_the_results": {"notes": ["Aligned by the mean electrostatic potential, HSE06's valence-band top lies 0.45 eV below r²SCAN+rVV10's, and its conduction-band bottom 0.19 eV above r²SCAN+rVV10's, whose gap is 3.17 eV with the supercell's settings. Unless it is said below, a deep level stays put while those edges move, so its depth changes by that edge's shift.", "At the level (0/−1) the hole is localised on a pair of Br that were 3.84 Å apart. Its energy is taken from the orbital that it empties, in the distorted cell with that orbital filled, since r²SCAN would spread it out, and moves with the valence-band top from r²SCAN to HSE06. It isn't known whether the defect can turn positive, since no starting structure put a second hole into the first one's distortion.", "At a charge of −1, it has 6 Br at 2.67 Å, where In had 6 Br at 2.69 Å. At a charge of 0 the defect has the localised hole. It is shared by two Br, which close from 3.84 to 3.00 Å and hold 47% of its orbital each.", "At a charge of 0 the defect can capture an electron from the conduction-band bottom, which frees 2.38 eV. The atoms then move, by 8.1 amu^½ Å in mass-weighted distance, and give 1.26 eV to phonons, so the emission peaks at 1.12 eV. Of that relaxation, 0.21 eV is the correction for the cell's size, mostly for the ions' polarisation beyond it. The motion and its forces are only those within the cell. By the forces that set off that motion, the phonons' mean energy is 19 meV, and so the Huang–Rhys factor is 66. That makes the band 0.37 eV wide at half its height in the cold, and 0.61 eV at 300 K. The two states' parabolas cross 0.25 eV up, which is the classical barrier to capture without light. Any error in HSE06's gap passes into these energies. Stiff modes rule the phonons' mean energy, so the Huang–Rhys factor is a lower bound. The electron is taken from its band's edge, though by this method it first traps itself in this crystal, by 0.37 eV, which would lower the zero-phonon line by as much. In our tests in GaN, this method's emission peaks were 0.15 to 0.9 eV too low.", "By this method a hole also traps itself in the perfect crystal, by 0.57 eV, so no more than the rest of its depth binds it to the defect.", "Br₂ is taken as no richer than at 1000 K and 1 bar, and all else is at 0 K. With the Fermi level less than 0.82 eV below the conduction-band bottom its energy is below zero, so it would form until it had pushed the Fermi level back.", "Only the nearest neighbours are listed, so longer bonds may be left out. HSE06 often makes so wide a gap too narrow, by a few tenths of an eV or, in the widest, by over 2 eV, so levels may lie further from one edge or both than is given, and one just inside the true gap may be missed. The edges' error also passes into the formation energies of charged states, and of those with a shallow or localised carrier."]}, "run_times": {"this_property": ["Our DFT code, r²SCAN single point, 2 runs (8 atoms): 6 s (50 k-points) and 9 s (196 k-points) on 4 vCPUs (Intel Xeon).", "Our DFT code, r²SCAN single point with band energies, 4 runs (8 atoms): from 6 s (50 k-points, bands at 18 k-points) to 8 s (50 k-points, bands at 41 k-points) on 4 vCPUs (Intel Xeon), summing to 27 s.", "Our DFT code, HSE06 single point with band energies (8 atoms, 25 k-points, bands at 5 k-points): 52 s on 16 vCPUs (Intel Xeon).", "Our DFT code, r²SCAN DFPT Γ-point phonons, permittivity and Born charges with their ground state (8 atoms, 50 k-points, further k-points of its own for the field's response): 34 s on 16 vCPUs (Intel Xeon).", "pydefect, finite-size charge corrections, 15 runs: 1 to 3 s each on 4 vCPUs (AMD EPYC), summing to 35 s.", "Its runs, timed or not, include those on the perfect crystal, and any on an element, but not those behind its hull of competing phases."]}}